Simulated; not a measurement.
{"formula": "Zn2Fe2OTe3", "space_group": "P-4m2", "property": "surface energy and band edges", "of": {"face": "(1 0 0)", "terminations": ["ZnO (out of ZnFeOTe), with ZnFeTe2 at 1.99 Å beneath it as cut", "FeTe (out of ZnFeOTe), with ZnFeTe2 at 1.99 Å beneath it as cut"]}, "method": {"name": "r²SCAN on a slab", "program": "dft"}, "notes": ["The cut shares one plane's atoms unevenly between the two sides, and a face that ends in a whole plane can have very different values.", "The cut breaks 4.3 Fe–Te (2.60 Å), 2.2 Zn–O (2.12 Å) and 2.2 Zn–Te (2.61 Å) bonds per nm², for the two new faces together.", "The slab's two sides differ, so its energy and stress are their means, and any pair of numbers is in the order of the terminations.", "The slab is bare and stoichiometric. A learned potential (PET-OMat) chose its cut and starting positions, from which r²SCAN relaxed it, with its middle held.", "The values leave out spin–orbit coupling.", "The remaining notes are on the crystal's structure and ground state.", "r²SCAN can choose the wrong magnetic order, or give one to a crystal that really has none."], "caution": "Some of these results are doubtful; see the notes after them.", "values": {"mean_surface_energy_J_per_m2": null, "ionisation_energy_eV": null, "electron_affinity_eV": null}, "structure": {"cell": {"a": 3.979, "c": 11.568}, "sites": [["Zn", "2g", 0, 0.5, 0.064], ["Fe", "2g", 0, 0.5, 0.6454], ["O", "1a", 0, 0, 0], ["Te", "1d", 0, 0, 0.5], ["Te", "2f", 0.5, 0.5, 0.21]], "relaxed_in": "r²SCAN", "starting_structure": "a calculated one, made by putting other elements into a structure from the Materials Project or the Crystallography Open Database and relaxing it with the learned potential PET-OMat", "slab": {"atoms": 80, "thickness_A": 19.9, "surface_cell": {"a": 7.96, "b": 11.57, "gamma": 90.0}}}, "ground_state": {"method": "r²SCAN", "program": "dft", "energy_above_hull_meV_per_atom": 330, "magnetic_order": "antiferromagnetic"}, "notes_on_the_results": {"notes": ["More than 3.5 Å below the face, neighbouring atoms move 2.8 Å against each other as the slab relaxes, so it may no longer be a piece of this crystal. So its figures are unreliable, and none is given as a value.", "The remaining notes are on the crystal's structure and ground state.", "Without a U, the gap in r²SCAN of a compound with moments on an open d shell can be several times too narrow."], "on_the_method": {"known_error": "None applies, since it gives no value."}}, "run_times": {"this_property": ["The learned potential PET-OMat, first guess at the structure, which DFT may not use (16 atoms): 8 s on 4 vCPUs (Intel Xeon).", "The learned potential PET-OMat, screening and relaxations of candidate slabs, 5 runs: from 86 s (at most 96 atoms, 1 face) to 5.6 min (at most 96 atoms, 11 faces) on 16 vCPUs (AMD EPYC), summing to 12 min.", "r²SCAN relaxation in a fixed cell, 5 runs (spin-polarised, cell with vacuum): from 4.0 min (48 atoms, 6 k-points, 18 steps) to 31 min (80 atoms, 6 k-points, 19 steps) on 16 vCPUs, summing to 73 min.", "r²SCAN relaxation in a fixed cell (16 atoms, 16 k-points, spin-polarised, cell with vacuum, 9 steps): 5.5 min on 4 vCPUs (Intel Xeon Platinum 8488C).", "r²SCAN single point, 10 runs (spin-polarised): from 68 s (16 atoms, 600 k-points) to 20 min (80 atoms, 35 k-points, cell with vacuum) on 16 vCPUs, summing to 78 min.", "r²SCAN single point, 5 runs (16 atoms, spin-polarised): from 38 s (75 k-points) to 3.8 min (25 k-points, cell with vacuum) on 4 vCPUs, summing to 10 min.", "r²SCAN single point (48 atoms, 12 k-points, spin-polarised, cell with vacuum): 13 s on one H100 GPU.", "r²SCAN single point with band energies, 4 runs (spin-polarised): from 30 s (16 atoms, 75 k-points, bands at 1 k-point) to 23 min (80 atoms, 12 k-points, bands at 17 k-points, cell with vacuum) on 16 vCPUs (Intel Xeon), summing to 45 min.", "r²SCAN single point with band energies (16 atoms, 18 k-points, bands at 1 k-point, spin-polarised): 13 s on 4 vCPUs (AMD EPYC).", "HSE06 single point with band energies (16 atoms, 18 k-points, bands at 3 k-points, spin-polarised): 96 s on 16 vCPUs (Intel Xeon).", "HSE06 single point (16 atoms, 9 k-points, spin-polarised, cell with vacuum): 4.0 min on 16 vCPUs (Intel Xeon).", "Together these used 58 vCPU-hours and 13 s of an H100.", "These runs were for 3 cuts of its faces together."]}}